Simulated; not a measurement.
{"fragment": "CH3I", "formula": "CH3I", "face": "NiAl(100)", "about": "Part of a network of reactions for the thermal atomic layer deposition of NiAl on itself. The slab was cut from the crystal at rev-vdW-DF2's lattice (a = 2.881 Å), and is 8.6 Å thick, with its lowest 57% of atoms held and Al outermost. In rev-vdW-DF2 its surface energy is 26% above that of the lowest face that was tried, (110), at chemical potentials midway between those of the film's equilibria with its two neighbouring solids. In rev-vdW-DF2's tests of this slab with Cl, CO and an adatom, a finer k-mesh than the energies' moved an energy of adsorption by up to 0.02 eV (1.4%), a wider cell (where the site was the same) by 0.007 eV (0.4%), and more held layers by 0.03 eV (1.9%), where the percentages are of those energies' mean size.", "method": "Plane-wave PAW DFT. rev-vdW-DF2 made the structures and vibrations, from starts that learned potentials proposed, and r²SCAN+rVV10, optB88-vdW and RPBE are single points on those structures. optB88-vdW is close kin to rev-vdW-DF2, so their agreement shows little, and RPBE has no dispersion, so it binds large fragments too weakly. A star marks what is adsorbed. Each fragment is alone in its cell on a clean face, where a film that grows is crowded and rough. Energies are electronic, with no zero-point energy unless they say so. The slab is Al48Ni36, with its lowest 48 atoms held, in a cell of 1.00 nm² by 27.5 Å, with a dipole correction. Its k-mesh is 2×2 shifted for structures and 3×3 shifted for energies, which are extrapolated from a Gaussian smearing of 0.2 eV. Each energy had a search for lower electronic states. rev-vdW-DF2's also tested for a magnet, and the other methods have spin only where it found one. Free molecules and solids were relaxed in rev-vdW-DF2 too, in cells and meshes of their own, and each method has one cutoff for them and the slab. Atoms count as bonded within 1.22 times the sum of their covalent radii plus 0.1 Å, and hollows of different stacking aren't told apart. Wavenumbers are with the slab held still, so by the reduced mass the stretch of a bond to one of its atoms is too low, by up to about half where that atom is much the lighter.", "search": "The learned potential PET-MAD relaxed 40 starts, which were made by docking it at random sites. It then tried 16 changes to the lowest. Another learned potential relaxed 96 more starts. DFT relaxed 5 of the proposed structures.", "known_errors": ["Against 9 binding energies of H, O and small molecules on Ru, Rh and Ir, derived from measurements, the mean absolute error was 0.33 eV (29% of the mean size) in rev-vdW-DF2, 0.49 (43%) in r²SCAN+rVV10, 0.33 (29%) in optB88-vdW and 0.29 (25%) in RPBE. In rev-vdW-DF2, all of them were too strong. RPBE's error is mostly that of NH₃ and two alkanes, which it binds too weakly or not at all. In rev-vdW-DF2, 7 differences between them of over 0.2 eV (0.61 on average) were 25% off, and 100% had the right sign. So rev-vdW-DF2 missed our pass mark (0.2 eV and 25%, with differences under 50% off and 85% right in sign). Trends between faces are barely tested. No measured case had a halogen, a precursor or a large ligand, or was on Mo or a compound.", "A random 75 early fragments were searched again, about three times as hard and from another seed. In rev-vdW-DF2 that found a state over 0.1 eV lower (3% of a mean formation energy) in 6 of them, by at most 0.8 eV. The larger ones among them had had about 50 to 65 starts on PET-MAD, where later ones have 112."], "first_starts_that_became_something_else_on_PET-MAD": {"CH3* + I*": 4}, "adsorption_energy_eV": {"reaction": "CH3I(g) → CH3I*", "rev-vdW-DF2": -0.74, "r²SCAN+rVV10": -0.75, "optB88-vdW": -0.77, "RPBE": -0.22, "range": "0.55 eV, 89% of their mean size (0.03 eV without RPBE)", "signs": "agree"}, "formation_energy_eV": {"reaction": "CH4(g) + HI(g) → CH3I* + H2(g)", "rev-vdW-DF2": -0.08, "r²SCAN+rVV10": -0.02, "optB88-vdW": -0.13, "RPBE": 0.51, "range": "0.64 eV, 346% of their mean size (0.11 eV without RPBE)", "signs": "differ, but only by RPBE's"}, "desorption": {"about": "Whole, by detailed balance with an ideal gas, assuming that every collision sticks with no barrier, on 15 sites a nm². It may react sooner. The adsorbate's atoms vibrate harmonically on a rigid slab, with imaginary modes and those under 50 cm⁻¹ raised to that, which understates the entropy of what is loosely bound.", "°C": [200, 300, 400], "rev-vdW-DF2_zero_point_change_on_adsorbing_eV": -0.0, "free_energy_of_adsorption_at_10_Pa_eV": {"rev-vdW-DF2": [0.35, 0.57, 0.78], "r²SCAN+rVV10": [0.34, 0.55, 0.76], "optB88-vdW": [0.32, 0.54, 0.75], "RPBE": [0.87, 1.08, 1.29]}, "log10_rate_constant_per_s": {"rev-vdW-DF2": [7.6, 8.8, 9.6], "r²SCAN+rVV10": [7.4, 8.6, 9.5], "optB88-vdW": [7.3, 8.5, 9.4], "RPBE": [13.1, 13.3, 13.4], "range": [5.8, 4.8, 4.0], "range_without_RPBE": [0.3, 0.3, 0.2]}}, "in_rev-vdW-DF2": {"bonded": "I to 1 Al", "bonds_to_the_slab_Å": {"I5–Al(s)": [2.75]}, "own_bonds_Å": {"C1–H2": 1.09, "C1–H3": 1.09, "C1–H4": 1.09, "C1–I5": 2.25}, "bader_charge_e": -0.26, "bader_charges_e": {"C1": -0.18, "H2": 0.04, "H3": 0.04, "H4": 0.04, "I5": -0.2}, "work_function_eV": {"clean": 4.22, "with_it": 3.73}, "largest_move_of_a_slab_atom_Å": 0.06, "wavenumbers_cm-1": "26 35 53 80 90 107 365 776 793 1148 1391 1396 2970 3099 3103", "structure_Å": "C1 0.00 0.00 3.66; H2 0.11 0.16 4.74; H3 0.48 -0.92 3.32; H4 -1.04 0.09 3.33; I5 1.11 1.68 2.67; Al(s) 0.77 1.18 -0.01"}, "run_times": ["a search for a fragment's poses with the learned potential PET-MAD (89 atoms): 189 s on 16 vCPUs (Intel Xeon).", "relaxations with a learned potential, and not DFT (89 atoms): 15 s on one shared H100.", "rev-vdW-DF2 relaxation of a slab, 6 runs (84 to 89 atoms): 53 to 289 s each on 16 vCPUs (AMD EPYC, Intel Xeon).", "rev-vdW-DF2 single point on a slab, with a search for lower electronic states, 3 runs (84 to 89 atoms): 37 to 494 s each on 16 vCPUs (AMD EPYC, Intel Xeon).", "r²SCAN+rVV10 single point on a slab, with a search for lower electronic states, 2 runs (84 to 89 atoms): 130 to 182 s each on 16 vCPUs (AMD EPYC).", "optB88-vdW single point on a slab, with a search for lower electronic states, 2 runs (84 to 89 atoms): 52 to 73 s each on 16 vCPUs (AMD EPYC, Intel Xeon).", "RPBE single point on a slab, with a search for lower electronic states, 2 runs (84 to 89 atoms): 44 to 107 s each on 16 vCPUs (Intel Xeon).", "rev-vdW-DF2 force constants of an adsorbate by finite differences in the DFT code (89 atoms): 300 s on 16 vCPUs (AMD EPYC)."]}